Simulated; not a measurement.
{"formula": "AgAsSe2", "space_group": "P3m1", "property": "refractive index and optical absorption", "method": {"name": "r²SCAN with spin–orbit coupling, by independent particles, with the shift that would give HSE06's gap without the coupling, and without excitons, local fields or phonons", "program": "dft", "known_error": "In our tests it missed 15 measured gaps of compounds of Tl, Pb or Bi by 0.4 eV on average, mostly too low, and eight refractive indices were 4% too high."}, "notes": ["Each transition is smeared by 0.1 eV, which limits how well an onset is placed.", "The onsets share the error of HSE06's gap. In our tests on 80 compounds of Cu or Ag, HSE06 missed the measured gap by 0.35 eV on average, and was usually too narrow.", "The remaining notes are on the crystal's structure and ground state.", "r²SCAN+rVV10 puts Cu's and Ag's filled d levels too high, so such a compound's gap is typically 0.6 to 1.1 eV too narrow, and can close."], "caution": "The crystal's structure or ground state is in some doubt; see the notes after the results.", "structure": {"cell": {"a": 4.473, "c": 6.129}, "sites": [["Ag", "1a", 0, 0, 0], ["As", "1b", "1/3", "2/3", 0.4946], ["Se", "1a", 0, 0, 0.5717], ["Se", "1b", "1/3", "2/3", 0.1124]], "relaxed_in": "r²SCAN+rVV10", "starting_structure": "a calculated one from the Alexandria database"}, "values": {"refractive_index_at_long_wavelengths": 3.84, "electronic_permittivity": 14.8, "refractive_index_at_589_nm": 3.4, "refractive_index_at_589_nm_by_polarisation": {"across c": 3.5, "along c": 3.2}, "birefringence_at_long_wavelengths": 0.909, "birefringence_at_589_nm": 0.3, "abbe_number": null, "onset_of_direct_absorption_at_1_per_μm_eV": 0.51, "onset_above_band_gap_eV": 0.1, "onset_of_direct_absorption_at_10_per_μm_eV": 1.2, "direct_absorption_at_589_nm_per_μm": 39, "efficiency_of_an_ideal_solar_cell_0.5_μm_thick_by_direct_absorption_percent": 10.0}, "ground_state": {"method": "r²SCAN+rVV10", "program": "dft", "energy_above_hull_meV_per_atom": 120, "magnetic_order": "none"}, "notes_on_the_results": {"notes": ["Every transition is moved up by 0.18 eV, which without the coupling would make the least direct gap 0.63 eV, as in HSE06. The coupling narrows r²SCAN's least direct gap by 0.22 eV, to 0.23 eV, which the shift makes 0.41 eV. It narrows r²SCAN's band gap by 0.22 eV, and the same change turns the 0.63 eV in HSE06 into 0.41 eV.", "Some polarisation reaches 1 per μm at 0.49 eV, and at 1.34 eV all of them do, a spread of 0.85 eV. By axis, it is first reached at 0.49 eV across c and 1.34 eV along c.", "Up to 7 eV, the mean ε₂, smoothed by 0.1 eV, has peaks of 13 at 2.0 eV, 8.9 at 3.8 eV, 7.9 at 4.7 eV and 7.8 at 6.3 eV.", "Light of 589 nm lies above the direct gap, so the index there is the real part of a complex one, which we haven't tested and which can change fast with the wavelength. The mean index doesn't rise from 656 nm to 486, where it is 3.85 and 2.99, so it has no Abbe number.", "Sunlight (AM1.5G) offers 66.9 mA/cm² above the band gap of 0.41 eV, of which a film 500 nm thick on a mirror, with no reflection at its front, absorbs 65.7. With only the radiative loss of a perfect absorber with that gap, a film's efficiency would be 10.0%.", "Without the coupling, by the same functional and shift, absorption would reach 1 per μm at 0.65 eV, which is 0.02 eV above its band gap of 0.63 eV; the spread between polarisations would be 0.73 eV; at 589 nm the absorption would be 40 per μm and the index 3.38; a film's efficiency would be 19.9%.", "The remaining notes are on the crystal's structure and ground state.", "The crystal lies 120 meV per atom above another structure of this formula, one built by analogy with a form of AgAsS₂, in space group R-3.", "Another structure of this formula, a measured one (COD 1509200) in space group R-3m, lies 77 meV per atom below the crystal."]}, "run_times": {"this_property": ["r²SCAN single point, 2 runs (4 atoms): 6 s (100 k-points) and 14 s (450 k-points) on 4 vCPUs (Intel Xeon).", "r²SCAN single point with band energies, 2 runs (4 atoms, 240 k-points): 9 s (bands at 3 k-points) and 22 s (bands at 132 k-points) on 4 vCPUs (Intel Xeon).", "HSE06 single point with band energies (4 atoms, 144 k-points, bands at 3 k-points): 36 s on 16 vCPUs (Intel Xeon).", "HSE06 single point (4 atoms, 144 k-points): 14 s on 16 vCPUs (Intel Xeon).", "r²SCAN+SOC single point with band energies (4 atoms, 144 k-points, with a search for the band edges over many further k-points): 10 s on 16 vCPUs (Intel Xeon).", "r²SCAN+SOC single point with independent-particle optics (4 atoms, 384 k-points, 24,576-point k-mesh for the optics, 106 bands): 12 min on 16 vCPUs (AMD EPYC).", "r²SCAN single point with independent-particle optics (4 atoms, 384 k-points, 24,576-point k-mesh for the optics, 53 bands): 2.1 min on 16 vCPUs (Intel Xeon).", "r²SCAN single point with independent-particle optics (4 atoms, 384 k-points, 53 bands, k·p interpolation between the k-points): 46 s on 4 vCPUs (Intel Xeon).", "Together these used 4.2 vCPU-hours."]}}